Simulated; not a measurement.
{"property": "adsorption energy", "adsorbate": "MgCp2", "adsorbate_name": "bis(cyclopentadienyl)magnesium", "adsorbate_formula": "C10H10Mg", "surface": "a free sheet of graphene", "series": ["Adsorption of the compounds MCp2 on a free sheet of graphene, changing the central atom M", "Adsorption of MgCp2 on layered materials, changing the material"], "definition": "The energy of the slab with one adsorbate, less those of the relaxed clean slab and the free adsorbate, so that a negative one means binding. It has no zero-point, thermal or spin–orbit term.", "method": "Plane-wave PAW DFT in our DFT code, with a dipole correction and Gaussian smearing of 0.2 eV, extrapolated to none. r²SCAN+rVV10 relaxed the slabs at a cutoff of 570 eV with a shifted 3×3 mesh. rev-vdW-DF2 and RPBE-D3 are self-consistent single points on those structures, at 510 eV. D3 is the dftd3 library's, with zero damping for RPBE. VASP 6.6.1 repeated the main single points at 600 eV, from two starts of the spins and with a free moment. Its slabs had real-space projectors, and each of their starts began with a rough run in RPBE. The free adsorbate is in a box, at Γ with 0.01 eV of smearing, relaxed from a conformer that the learned potential OrbMol chose. Our DFT code's cutoffs are the middle of a smooth edge, and its single points have its search for lower electronic states. The slab's runs have no spin.", "slab": "The sheet has the bulk crystal's lattice, and one atom is held so that it can't drift. Its cell has 50 C, and one adsorbate on one side, which is 0.77 per nm².", "search": "The learned potential PET-MAD with D3 and another learned potential proposed poses from 240 starts and 48 further moves. DFT took a few steps in 11 trials, and went on to relax 4. The search was for the whole molecule, and didn't look for its reactions, whose products may lie much lower. A further search with PET-MAD, from 80 more starts, let the molecule's ligands slip on its metal, and DFT's trials include its best whole poses. Starts were put in contact, so a barrier may lie between the gas and a structure here.", "known_errors": "Against 9 measured energies of hydrocarbons, N₂ and CO on graphite or graphene, r²SCAN+rVV10 passed our check. It missed them by 0.01 eV on average (3% of their mean), and changes between like cases by 0.02 eV (7%). The other methods' errors in the energies were 6% in rev-vdW-DF2 and 6% in RPBE-D3. None of those adsorbates had Mg, so this case counts as unchecked. In 76 adsorptions of molecules on silicon and, less often, its oxide and nitride, mostly weak ones, the mean differences from our values corrected to CCSD(T) were 8% (0.05 eV) for r²SCAN+rVV10, 10% for rev-vdW-DF2, 12% for ωB97M-V, 15% for RPBE-D3 and 17% for HSE06-D3. In 70 random cases, two searches that were at least as thorough as this one differed by over 0.05 eV in five (by up to 1.2 eV, or about 50%), and in a sixth only one of them found a minimum with the molecule whole. So a lower structure is missed in a few per cent or more. In 25 cases, 1.3 to 2 times the area moved the energy by 0.02 eV on average (1%), and 0.19 at most. In 27 cases on nine crystalline faces, a slab half as thick again moved it by 0.01 eV on average (1%) and 0.08 at most, but on rutile TiO₂(110) the thickness moved it by up to 0.3 eV (12%).", "adsorption_energy_eV": {"r²SCAN+rVV10": -0.46, "rev-vdW-DF2": -0.44, "RPBE-D3": -0.47, "r²SCAN+rVV10 in VASP": -0.48}, "agreement": "The 3 functionals agree on the sign. They span 0.03 eV, or 7% of r²SCAN+rVV10's value.", "in_r²SCAN+rVV10": {"geometry": {"about": "A bond here is a distance within 0.4 Å of the sum of two covalent radii, or 0.3 Å with H.", "binding": "No atom of it is within bonding distance of the surface, and it has no ordinary hydrogen bond.", "pair_that_comes_nearest_to_a_bond_ang": {"adsorbate H to surface C": 2.84}, "height_of_its_lowest_C_over_the_outermost_C_ang": 3.42, "largest_move_in_the_slab_but_for_H_ang": {"C": 0.03}, "shortest_distance_to_its_periodic_images_ang": 6.82}, "parts_of_the_energy_eV": {"straining_the_slab": 0.0, "straining_the_adsorbate": 0.0, "joining_the_two_in_those_shapes": -0.46}, "rVV10's_term_within_the_whole_eV": -0.34, "bader_charges_e": {"net_on_the_adsorbate's_atoms": 0.0}, "dipole_of_the_free_adsorbate_debye": 0.0, "work_function_clean_and_covered_eV": [4.27, 4.3], "other_relaxed_structures": [{"binding": "No atom of it is within bonding distance of the surface, and it has no ordinary hydrogen bond.", "energy_from_the_same_zero_eV": -0.43}], "structure": {"about": "In Å, from the slab's nearest atom, with z along the outward normal.", "cell_ang": [[12.274, 0.0, 0.0], [-6.137, 10.629, 0.0], [0.0, 0.0, 21.0]], "adsorbate": ["Mg 2.46 1.40 4.38", "C 3.55 -0.61 4.80", "C 3.13 -0.61 3.45", "C 1.71 -0.58 3.43", "C 1.26 -0.55 4.77", "C 2.40 -0.57 5.62", "H 4.58 -0.64 5.15", "H 3.78 -0.65 2.59", "H 1.09 -0.59 2.55", "H 0.23 -0.53 5.09", "H 2.38 -0.56 6.70", "C 1.79 3.43 3.46", "C 1.36 3.41 4.81", "C 2.52 3.36 5.64", "C 3.66 3.35 4.80", "C 3.21 3.39 3.45", "H 1.15 3.48 2.60", "H 0.34 3.44 5.16", "H 2.53 3.34 6.72", "H 4.69 3.33 5.12", "H 3.84 3.41 2.58"], "nearest_atoms_of_the_slab": ["C 0.00 0.00 0.00", "C 4.91 2.83 0.00", "C 1.23 0.71 -0.01", "C 0.00 -1.42 0.01", "C 4.91 0.00 0.00", "C 3.68 2.13 -0.01", "C 4.91 4.25 0.00", "C 0.00 2.83 0.00", "C 4.91 -1.42 0.01", "C 0.00 4.25 0.01", "C 3.68 0.71 -0.01", "C 1.23 2.13 -0.01", "C 2.45 0.00 -0.01", "C 3.68 -2.12 0.01", "C 1.23 -2.13 0.00", "C 1.23 4.96 0.01", "C 2.45 2.83 -0.02", "C 3.68 4.96 0.00", "C 2.45 -1.42 0.00", "C 2.45 4.25 0.00", "C -1.23 0.71 0.01", "C 6.14 2.13 0.01", "C 6.14 0.71 0.01", "C -1.23 -2.13 0.02", "C -1.23 2.13 0.01", "C 6.14 4.96 0.02", "C 6.14 -2.13 0.02", "C -1.23 4.96 0.02"]}}, "orbital_levels_from_the_vacuum_eV": {"about": "An empty level within 1.2 eV of the vacuum is left out.", "r²SCAN+rVV10": {"free_adsorbate": {"highest_filled": -5.53}}}, "runs_below": "They are those on the slab with its adsorbate, and any that ran out of memory. The references' had like inputs, and are left out with their warnings. The first steps were stopped after six on purpose, which our DFT code can call a failure.", "run_times": ["relaxations with a learned potential, and not DFT (71 atoms): 26 s on one shared H100.", "search for poses with the learned potential PET-MAD-S 1.6.0 and D3, 2 runs (71 atoms): 816 to 1,416 s each on 16 vCPUs (AMD EPYC, Intel Xeon).", "r²SCAN+rVV10 first steps from several poses in our DFT code, 3 runs (71 atoms): 512 to 906 s each on 8 vCPUs (AMD EPYC, Intel Xeon).", "r²SCAN+rVV10 relaxation in our DFT code, 2 runs (71 atoms): 37 to 1,740 s each on 8 vCPUs (AMD EPYC, Intel Xeon).", "r²SCAN+rVV10 single point in our DFT code, 4 runs (71 atoms): 93 to 121 s each on 8 vCPUs (AMD EPYC, Intel Xeon).", "rev-vdW-DF2 and RPBE single points in our DFT code (71 atoms): 93 s on 8 vCPUs (Intel Xeon)."]}